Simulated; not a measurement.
{"formula": "YMg14Zr", "space_group": "Pm", "property": "electric field gradients and quadrupole couplings", "method": {"name": "r²SCAN", "program": "dft", "known_error": "In our tests on 74 crystals, none a known magnet or with a U, 83 quadrupole couplings lay typically 10% from the measured ones, but small ones can be far off, and in four salts with nearly degenerate d orbitals Fe's Mössbauer splittings were mostly 1.6 to 3 times too large."}, "notes": ["The gradients are for atoms at rest. Vzz is the tensor's principal value of largest size. A coupling is the size of eQVzz/h, for the isotope's tabulated quadrupole moment Q (Stone, IAEA, INDC(NDS)-0833, 2021). A site's number counts its element's sites in the structure's order.", "The gradients are those of the magnetic state, whose order, uneven filling of the orbitals or slight distortion can give a site a gradient or an asymmetry that the structure's symmetry forbids. Where it makes a site's atoms differ, the largest is given. An NQR line leaves out the hyperfine field of that order, which would split it.", "The remaining notes are on the crystal's structure and ground state.", "r²SCAN can give a metal moments that are too large, or that the real one lacks, and can choose the wrong order."], "caution": "Some of these results are doubtful; see the notes after them.", "values": {"sites": {"Y": {"Vzz_1e21_V_per_m2": -0.96, "asymmetry": 0.34}, "Mg1": {"Vzz_1e21_V_per_m2": -1.35, "asymmetry": 0.7, "Vzz_axis": "towards a neighbouring Y", "isotope": "25Mg", "quadrupole_coupling_size_MHz": 6.49, "highest_NQR_line_MHz": 1.8}, "Mg2": {"Vzz_1e21_V_per_m2": -1.82, "asymmetry": 0.42, "Vzz_axis": "towards a neighbouring Zr", "isotope": "25Mg", "quadrupole_coupling_size_MHz": 8.75, "highest_NQR_line_MHz": 2.54}, "Mg3": {"Vzz_1e21_V_per_m2": -0.7, "asymmetry": 0.82, "Vzz_axis": "along b", "isotope": "25Mg", "quadrupole_coupling_size_MHz": 3.35, "highest_NQR_line_MHz": 0.913}, "Mg4": {"Vzz_1e21_V_per_m2": -0.82, "asymmetry": 0.8, "Vzz_axis": "along b", "isotope": "25Mg", "quadrupole_coupling_size_MHz": 3.96, "highest_NQR_line_MHz": 1.08}, "Mg5": {"Vzz_1e21_V_per_m2": -0.54, "asymmetry": 0.81, "Vzz_axis": "along c (towards a neighbouring Mg)", "isotope": "25Mg", "quadrupole_coupling_size_MHz": 2.58, "highest_NQR_line_MHz": 0.705}, "Mg6": {"Vzz_1e21_V_per_m2": 0.63, "asymmetry": 0.92, "Vzz_axis": "along b", "isotope": "25Mg", "quadrupole_coupling_size_MHz": 3.05, "highest_NQR_line_MHz": 0.818}, "Mg7": {"Vzz_1e21_V_per_m2": -0.82, "asymmetry": 0.79, "Vzz_axis": "at 62° to its shortest bond (to Mg)", "isotope": "25Mg", "quadrupole_coupling_size_MHz": 3.96, "highest_NQR_line_MHz": 1.08}, "Mg8": {"Vzz_1e21_V_per_m2": -0.83, "asymmetry": 0.77, "Vzz_axis": "at 61° to its shortest bond (to Mg)", "isotope": "25Mg", "quadrupole_coupling_size_MHz": 4.0, "highest_NQR_line_MHz": 1.1}, "Mg9": {"Vzz_1e21_V_per_m2": -0.7, "asymmetry": 0.76, "Vzz_axis": "towards a neighbouring Zr", "isotope": "25Mg", "quadrupole_coupling_size_MHz": 3.36, "highest_NQR_line_MHz": 0.925}, "Mg10": {"Vzz_1e21_V_per_m2": -0.76, "asymmetry": 0.81, "Vzz_axis": "towards a neighbouring Mg", "isotope": "25Mg", "quadrupole_coupling_size_MHz": 3.66, "highest_NQR_line_MHz": 0.999}, "Zr": {"Vzz_1e21_V_per_m2": -3.45, "asymmetry": 0.93, "isotope": "91Zr", "quadrupole_coupling_size_MHz": 14.7, "highest_NQR_line_MHz": 3.93}}}, "structure": {"cell": {"a": 6.201, "b": 9.87, "c": 6.275, "beta": 103.71}, "sites": [["Y", "1a", 0, 0, 0], ["Mg", "1a", 0.469, 0, 0.8469], ["Mg", "1a", 0.4817, 0, 0.3661], ["Mg", "1b", 0.453, 0.5, 0.1134], ["Mg", "1b", 0.4588, 0.5, 0.6123], ["Mg", "1b", 0.9253, 0.5, 0.9779], ["Mg", "1b", 0.9269, 0.5, 0.4777], ["Mg", "2c", 0.2201, 0.2653, 0.3106], ["Mg", "2c", 0.225, 0.2663, 0.8031], ["Mg", "2c", 0.704, 0.2356, 0.1747], ["Mg", "2c", 0.7125, 0.2374, 0.6696], ["Zr", "1a", 0.9988, 0, 0.4997]], "relaxed_in": "r²SCAN", "starting_structure": "a calculated one from the Alexandria database"}, "ground_state": {"method": "r²SCAN", "program": "dft", "energy_above_hull_meV_per_atom": 34, "magnetic_order": "antiferromagnetic"}, "notes_on_the_results": {"notes": ["At Y and Zr, a coarser mesh of k-points may change the gradient by up to a quarter, or by 0.04 × 10²¹ V/m² where it is small.", "Where the asymmetry is near 1, Vzz's sign and axis say little.", "The remaining notes are on the crystal's structure and ground state.", "The crystal's relaxation began in space group Amm2 with 16 atoms in the primitive cell, and didn't keep that symmetry."]}, "run_times": {"this_property": ["r²SCAN single point with electric field gradients, 2 runs (32 atoms, spin-polarised): 3.1 min (105 k-points) and 5.9 min (160 k-points) on 16 vCPUs (Intel Xeon)."]}}